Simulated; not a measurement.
{"formula": "RbRh5S8", "space_group": "C2/m", "property": "spin–orbit splittings at the band edges", "method": {"name": "r²SCAN with spin–orbit coupling", "program": "dft", "known_error": "In our tests on 11 semiconductors with no atom heavier than tellurium, r²SCAN's split-off energies were typically 5% under the measured ones (in Carrier and Wei, arXiv:cond-mat/0403409), while its gaps are usually too narrow, and its spin splittings have had only one test against measurement (Sakano et al., arXiv:1205.3005)."}, "notes": ["The bands, and so the gap, were made self-consistent with spin–orbit coupling, with no atom moved.", "The crystal has an inversion, which with time reversal keeps every level twofold, so no band's spins are split.", "Coordinates of k are in the reciprocal axes of the conventional cell."], "structure": {"cell": {"a": 18.148, "b": 3.513, "c": 8.642, "beta": 106.42}, "sites": [["Rb", "2a", 0, 0, 0], ["Rh", "2d", 0, 0.5, 0.5], ["Rh", "4i", 0.1589, 0, 0.4688], ["Rh", "4i", 0.2023, 0, 0.8281], ["S", "4i", 0.0785, 0, 0.6334], ["S", "4i", 0.2622, 0, 0.3457], ["S", "4i", 0.3242, 0, 0.017], ["S", "4i", 0.4149, 0, 0.669]], "relaxed_in": "r²SCAN", "starting_structure": "a calculated one from the Alexandria database"}, "values": {"r²SCAN_gap_without_the_coupling_eV": 0.68, "r²SCAN_gap_with_the_coupling_eV": 0.68, "valence_top_at": "zone-boundary point k = (1, 0, −0.5)", "conduction_bottom_at": "near k = (0.5, 0.39, 0.25)", "valence_spin_splitting_meV": 0, "valence_spin_splitting_coefficient_α_eV_Å": 0, "conduction_spin_splitting_meV": 0, "conduction_spin_splitting_coefficient_α_eV_Å": 0}, "ground_state": {"method": "r²SCAN", "program": "dft", "energy_above_hull_meV_per_atom": 0, "magnetic_order": "none"}, "notes_on_the_results": {"notes": ["Without the coupling, neither edge is a threefold level that lies clear of the other bands, so no split-off energy is given.", "The remaining notes are on the crystal's structure and ground state.", "At its size, the gap in r²SCAN is typically 20 to 40% too narrow, by our tests, and can be under half the real one."]}, "run_times": {"this_property": ["r²SCAN+SOC single point with band energies (14 atoms, 64 k-points, with a search for the band edges over many further k-points): 16 s on 16 vCPUs (AMD EPYC)."]}}